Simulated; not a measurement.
{"formula": "Nb10Si6C", "space_group": "P-31m", "property": "phonon-limited electrical resistivity", "method": {"name": "Harmonic phonons and their coupling to the electrons by linear response in r²SCAN, without spin–orbit coupling, and then the Boltzmann equation, whose result our own script scales to the converged plasma energy", "program": "dft", "known_error": "In our tests it gave 0.35 to 1.6 times the measured resistivities of 37 compounds, and typically 0.85 times."}, "notes": ["The mesh of phonons stands for a supercell 15 Å wide. The electrons' smearing of 0.4 eV, with which the phonons were calculated, can hide a weak charge-density wave. For the sums over the Fermi surface, the phonons and their coupling were interpolated onto a much denser mesh.", "The resistivity that is given without an axis is the inverse of the conductivity's mean over directions, the mean free path is a mean too, and the plasma energy a root mean square.", "In our tests on 20 superconductors, λ in r²SCAN was typically 1.5 times the value inferred from experiment."], "caution": "Some of these results are doubtful; see the notes after them.", "structure": {"cell": {"a": 7.566, "c": 5.248}, "sites": [["Nb", "2c", "1/3", "2/3", 0], ["Nb", "2d", "1/3", "2/3", 0.5], ["Nb", "6k", 0.2415, 0, 0.2441], ["Si", "6k", 0.3998, 0, 0.7412], ["C", "1a", 0, 0, 0]], "relaxed_in": "r²SCAN", "starting_structure": "a guess, made by putting other elements into another crystal's structure, and relaxing or resizing it with learned potentials"}, "values": {"resistivity_300K_microohm_cm": 47, "resistivity_by_axis_300K_microohm_cm": {"a": 47, "c": 46}, "resistivity_rise_300K_percent_per_K": 0.39, "resistivity_77K_microohm_cm": 5.4, "resistivity_of_8nm_wire_along_best_of_three_axes_300K_microohm_cm": 66, "current_weighted_mean_free_path_300K_nm": 3.9, "drude_lifetime_300K_fs": 9.1, "electronic_thermal_conductivity_by_wiedemann_franz_300K_W_per_m_K": 16, "plasma_energy_eV": 3.4, "plasma_energy_by_axis_eV": {"a": 3.4, "c": 3.5}, "root_mean_square_fermi_speed_1e6_m_per_s": 0.37, "states_of_both_spins_at_fermi_level_per_eV_per_atom": 0.49, "electron_phonon_coupling_lambda": 0.47, "transport_electron_phonon_coupling": 0.47, "phonon_energy_below_which_half_of_the_transport_coupling_lies_meV": 21, "phonon_energy_below_which_half_of_the_resistivity_at_77K_lies_meV": 19}, "ground_state": {"method": "r²SCAN", "program": "dft", "energy_above_hull_meV_per_atom": 0, "magnetic_order": "none"}, "notes_on_the_results": {"notes": ["In μΩ cm, the resistivity is 1207 times the transport coupling, λ_tr, over the square of the plasma energy in eV, times 0.92 for how fully 300 K excites the phonons, and times 1.03 for the rest: the current favours the states that scatter least, and the bands change within kT of the Fermi level. The rise with temperature and the value at 77 K are by Ziman's formula, which at 77 K lay 10 to 80% above the full Boltzmann equation in our tests.", "The wire is a square one along c, the best of three directions at right angles, whose walls scatter every electron diffusely. Wires in other directions may differ: in our two tests on cubic metals, they gave up to 7% more in NiAl, and about twice as much in ReO₃.", "The mean free path isn't scaled to the converged plasma energy, and its convergence with the mesh for the Fermi surface wasn't checked. With an eighth of the points on the mesh for the Fermi surface, the resistivity comes out within 1%, and the wire's differs by under 1%. The full mesh's density of states is within 3% of the converged one. The phonons' own mesh wasn't refined. At q = (0, 0, 0.5) and q = (0.5, 0, 0.5) in the reciprocal axes of the cell that is given, where a distortion would double the primitive cell, the phonons are merely interpolated, so an instability there could be missed."]}, "run_times": {"this_property": ["r²SCAN single point (17 atoms, 45 k-points): 9 s on 4 vCPUs (AMD EPYC).", "r²SCAN single point (17 atoms, 490 k-points): 9 s on 16 vCPUs (AMD EPYC).", "r²SCAN relaxation (17 atoms, 175 k-points, 2 steps): 7 s on 16 vCPUs (AMD EPYC).", "r²SCAN DFPT electron–phonon coupling with its ground state, Boltzmann resistivity and Eliashberg equations (17 atoms, 96 k-points, 12-point q-mesh, 2,592-point fine k- and q-mesh): 21 min on 60 vCPUs (Intel Xeon).", "Together these used 21 vCPU-hours."]}}